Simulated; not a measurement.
{"formula": "Sc2Pd3Ga5", "space_group": "Cmc2_1", "property": "relaxed structure and formation energy", "method": {"name": "r²SCAN", "program": "dft", "known_error": "On alloys and other crystals with few anions or none in our tests, it missed measured formation enthalpies by 0.05 eV per atom and volumes by 1.5% on average. Its competing phases and elements may have used any of our builds. Put on one zero, their energies agreed within 0.13 meV per atom in nine of ten, but about one magnetic run in fifty ended in another state."}, "notes": ["The hull is built from a list of measured and predicted phases of these elements, in the same method. Most of those were relaxed by a learned potential and then loosely by DFT, which in a few left the potential's cell as it was.", "In our tests the cohesive energies of 22 transition metals missed by 0.4 eV per atom on average, and a compound carries its elements' errors in proportion.", "The states at the Fermi level are averaged over about 0.1 eV.", "A label such as Sc1 counts that element's sites, in the structure's order.", "The formation energy is relative to hcp Sc (ferromagnetic in r²SCAN, unlike the real metal; the moments lower that metal by about 40 meV per Sc atom), fcc Pd (ferromagnetic in r²SCAN, unlike the real metal; the moments lower that metal by about 10 meV per Pd atom) and α-Ga.", "Our list of phases has no other structure of this formula, so none was compared."], "structure": {"cell": {"a": 4.258, "b": 24.359, "c": 6.458}, "sites": [["Sc", "4a", 0, 0.0145, 0], ["Sc", "4a", 0, 0.3262, 0.017], ["Pd", "4a", 0, 0.1039, 0.7273], ["Pd", "4a", 0, 0.2758, 0.5288], ["Pd", "4a", 0, 0.4475, 0.786], ["Ga", "4a", 0, 0.1044, 0.3288], ["Ga", "4a", 0, 0.2051, 0.8169], ["Ga", "4a", 0, 0.2084, 0.234], ["Ga", "4a", 0, 0.3785, 0.4838], ["Ga", "4a", 0, 0.452, 0.186]], "relaxed_in": "r²SCAN", "before_relaxation": {"source": "a calculated one from the Alexandria database", "space_group": "Cmc2_1", "cell": {"a": 4.292, "b": 24.615, "c": 6.5}, "sites": [["Sc", "4a", 0, 0.0145, 0], ["Sc", "4a", 0, 0.3262, 0.013], ["Pd", "4a", 0, 0.1037, 0.7277], ["Pd", "4a", 0, 0.2757, 0.5218], ["Pd", "4a", 0, 0.4484, 0.7849], ["Ga", "4a", 0, 0.1041, 0.3281], ["Ga", "4a", 0, 0.2052, 0.8089], ["Ga", "4a", 0, 0.2076, 0.229], ["Ga", "4a", 0, 0.3785, 0.487], ["Ga", "4a", 0, 0.4518, 0.1851]]}}, "values": {"formation_energy_eV_per_atom": -0.721, "energy_above_hull_meV_per_atom": 45, "cohesive_energy_eV_per_atom": 4.18, "band_gap_eV": 0.0, "states_at_fermi_level_per_eV_per_atom": 0.36, "unenhanced_sommerfeld_coefficient_mJ_per_K2_per_mol_of_atoms": 0.86, "density_g_per_cm3": 7.51, "volume_Å3_per_atom": 16.74, "magnetic_order": "none", "dimensions_of_bonding": 3, "is_polar": true, "nearest_neighbours_Å": {"Pd–Ga": 2.49, "Sc–Pd": 2.8, "Sc–Ga": 2.88}, "neighbours": {"Sc1": "6 Pd at 2.80 to 3.24 Å, 8 Ga at 2.88 to 3.37 Å and 2 Sc at 3.31 Å", "Sc2": "10 Ga at 2.93 to 3.27 Å and 6 Pd at 3.05 to 3.38 Å", "Pd1": "6 Ga at 2.53 to 2.73 Å and 4 Sc (1 at 2.80, 2 at 3.05 and 1 at 3.24 Å)", "Pd2": "7 Ga at 2.51 to 2.57 Å and 3 Sc (2 at 3.27 and 1 at 3.38 Å)", "Pd3": "5 Ga at 2.49 to 2.59 Å and 5 Sc (2 at 2.97, 2 at 3.02 and 1 at 3.31 Å)", "Ga1": "3 Pd (2 at 2.49 and 1 at 2.57 Å), 3 Ga (1 at 2.61 and 2 at 3.11 Å) and 4 Sc (2 at 2.98, 1 at 3.05 and 1 at 3.10 Å)", "Ga2": "4 Pd (1 at 2.53, 1 at 2.54 and 2 at 2.57 Å), 5 Ga (1 at 2.70, 2 at 3.04 and 2 at 3.14 Å) and 3 Sc (2 at 2.98 and 1 at 3.22 Å)", "Ga3": "3 Pd (1 at 2.51 and 2 at 2.54 Å), 4 Ga (1 at 2.61, 1 at 2.70 and 2 at 3.04 Å) and 3 Sc (2 at 2.93 and 1 at 3.19 Å)", "Ga4": "4 Pd (1 at 2.52, 1 at 2.58 and 2 at 2.73 Å), 5 Ga (1 at 2.63, 2 at 3.11 and 2 at 3.14 Å) and 3 Sc (1 at 3.27 and 2 at 3.37 Å)", "Ga5": "4 Pd (1 at 2.53, 2 at 2.54 and 1 at 2.59 Å), 1 Ga at 2.63 Å and 5 Sc (2 at 2.88, 2 at 3.05 and 1 at 3.25 Å)"}, "shortest_distances_of_other_pairs_Å": {"Pd–Pd": 3.77}, "lowest_mixture_of_other_formulas": [{"formula": "ScPdGa2", "space_group": "Cmcm", "share_of_atoms": 0.8, "formation_energy_eV_per_atom": -0.793, "structure_is_by_analogy": true}, {"formula": "PdGa", "space_group": "P2_13", "share_of_atoms": 0.2, "formation_energy_eV_per_atom": -0.656, "structure_is_from": "the Materials Project"}], "energy_above_that_mixture_meV_per_atom": 45}, "notes_on_the_results": {"notes": ["DFT reaches this structure both by itself and after a learned potential has taken the relaxation's first steps. No distortion of lower symmetry was looked for, except any that an order of spins or orbitals brings, so the crystal may be unstable against one.", "No lower state came from starting with parallel or opposed spins."]}, "run_times": {"relaxation_and_ground_state": ["The learned potential PET-MAD, first guess at the structure, which DFT may not use (20 atoms): 19 s on 4 vCPUs (AMD EPYC).", "r²SCAN single point, 3 runs (20 atoms): from 21 s (120 k-points, light settings) to 33 s (36 k-points, spin-polarised) on 4 vCPUs (AMD EPYC), summing to 86 s.", "r²SCAN single point, 10 runs: from 19 s (20 atoms, 120 k-points, spin-polarised, light settings) to 2.3 min (40 atoms, 96 k-points, spin-polarised, light settings) on 16 vCPUs, summing to 7.4 min.", "r²SCAN relaxation, 3 runs (20 atoms): from 19 s (60 k-points, 4 steps) to 72 s (336 k-points, 4 steps) on 16 vCPUs (Intel Xeon), summing to 2.5 min.", "r²SCAN single point with band energies (20 atoms, 162 k-points, bands at 125 k-points): 52 s on 16 vCPUs (Intel Xeon).", "Together these used 3.0 vCPU-hours."]}}